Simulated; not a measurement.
{"formula": "Ti4Co3Zn", "space_group": "Pmmm", "property": "magnetocrystalline anisotropy and orbital moments", "method": {"name": "r²SCAN with spin–orbit coupling, in the projected form, by second variation, summed by tetrahedra", "program": "dft", "known_error": "On 20 ferromagnetic metals in our tests, given their measured structures and orders, it had the measured easy direction for 16 and the anisotropy constant within a factor of two for 10, but another order can reverse its sign. r²SCAN has no unique form for spins that can tilt. On 60 random magnets with small cells, in the DFT code but with smearing, older PAW data and coarser k-meshes, the spin–orbit part in its multicollinear form, which we trust less, differed from the projected form's by a median of 21%, and had the other sign for 6. In the projected form, second variation came within 10% of self-consistent runs for 56 of the 58 of those that had both."}, "notes": ["The anisotropy field is 2K/M, the magnetic hardness is √(K/μ₀M²), and the bound on the energy product is for a coercivity as large as that field.", "The anisotropy is for 0 K, and includes the dipolar energy. We haven't tested the orbital moments against measurements.", "An element's sites are numbered as they come in the structure.", "The remaining notes are on the crystal's structure and ground state.", "r²SCAN puts the magnetic metals Cr, Fe and Co too low in energy beside many of their compounds, so one that has been made can seem unstable, most of all where that element is among its competing phases.", "r²SCAN can give a metal moments that are too large, or that the real one lacks, and can choose the wrong order."], "caution": "Some of these results are doubtful; see the notes after them.", "values": {"anisotropy_constant_MJ_per_m3": 0.013, "anisotropy_energy_meV_per_magnetic_atom": 0.003, "easy_axis": "a", "hard_axis": "b", "direction_is_clear_of_the_k_point_error": true, "anisotropy_field_T": 0.12, "magnetic_hardness_parameter": 0.45, "bound_on_the_energy_product_kJ_per_m3": 15, "spin_magnetisation_T": 0.28, "orbital_moments_μB": {"spins along a": {"Ti1": -0.013, "Ti2": -0.009, "Ti3": -0.01, "Co1": 0.044, "Co2": 0.049}, "spins along c": {"Ti1": -0.012, "Ti2": -0.001, "Ti3": -0.013, "Co1": 0.044, "Co2": 0.047}}}, "structure": {"cell": {"a": 3.024, "b": 4.293, "c": 8.527}, "sites": [["Ti", "1a", 0, 0, 0], ["Ti", "1c", 0, 0, 0.5], ["Ti", "2r", 0, 0.5, 0.2413], ["Co", "1f", 0.5, 0.5, 0], ["Co", "2s", 0.5, 0, 0.2512], ["Zn", "1h", 0.5, 0.5, 0.5]], "relaxed_in": "r²SCAN", "starting_structure": "a calculated one from the Alexandria database"}, "ground_state": {"method": "r²SCAN", "program": "dft", "energy_above_hull_meV_per_atom": 37, "magnetic_order": "ferromagnetic", "kind_of_order_is_decided_in_this_method": false}, "notes_on_the_results": {"notes": ["Spin–orbit coupling is added to the collinear state by second variation. In r²SCAN the spin moments within atomic spheres are Ti1 −0.28, Ti2 −0.18, Ti3 −0.26, Co1 1.44, Co2 1.51 μB.", "The easiest direction is a. Spins along c cost 0.0030 meV per magnetic atom more, and along b, the hardest, 0.0060. The barrier between the first two is K = 0.0131 MJ/m³, to within about 0.0022 from the k-points and how they are summed.", "In meV per magnetic atom, the energy along c less that along a is made of +0.0009 from spin–orbit coupling in second variation with smearing, −0.0010 from removing the smearing and +0.0031 from the dipolar fields between the atoms (without a sample's shape). Half the change in each element's spin–orbit energy is Ti −0.0030, Co +0.0029, Zn +0.0011. That splits what two elements cause together equally between them, and would add up to the first part if second order were exact. The shares leave out what removing the smearing adds, so they are at best a rough guide to which element causes the anisotropy.", "Orbital moments are means over a site's atoms, projected on orthogonalised (Löwdin) atomic orbitals, in second variation, and positive where parallel to the atom's spin.", "The elements' parts nearly cancel, so second variation may be far off a self-consistent result.", "The dipolar part is summed over the spin density of the run without spin–orbit coupling. It leaves out each atom's field on itself, taking an atom to be all the points that lie nearest to it. With touching spheres as the atoms, it would be +0.0030 meV per magnetic atom, in place of +0.0031.", "In its projected form, r²SCAN sees the spin density only along the direction that is being tested, so a tilt of the spins away from that direction has no exchange field.", "The finest k-mesh has 3,920 points. The directions' energies are summed on it by tetrahedra, which have no smearing but converge more slowly with the k-mesh. The density, the spin and orbital moments and the elements' shares have a Gaussian smearing of 0.1 eV. The PAW data and the cutoff, of 561 eV, are the defaults of the DFT code.", "The remaining notes are on the crystal's structure and ground state.", "The magnetic order is undecided, since the lowest states are too close to rank with confidence."]}, "run_times": {"this_property": ["r²SCAN single point (8 atoms, 490 k-points, spin-polarised): 46 s on 4 vCPUs (Intel Xeon).", "NumPy and SciPy, dipolar sum over the spin density: 6 s on 4 vCPUs (Intel Xeon).", "r²SCAN single point with force-theorem magnetic anisotropy, continued from the converged state (8 atoms, 490 k-points, 3,920-point k-mesh for the non-self-consistent bands, spin-polarised): 6.2 min on 4 vCPUs (Intel Xeon).", "Together these used 28 vCPU-minutes."]}}